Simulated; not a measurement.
{"formula": "Ca2Cu2Ge", "space_group": "C2/c", "property": "electric field gradients and quadrupole couplings", "method": {"name": "r²SCAN", "program": "dft", "known_error": "In our tests on 74 crystals, 83 quadrupole couplings of various elements lay typically 10% from the measured ones, and within 25% four times in five, though small ones can be far off."}, "notes": ["The gradients are for atoms at rest. Vzz is the tensor's principal value of largest size. A coupling is the size of eQVzz/h, for the isotope's tabulated quadrupole moment Q (Stone, IAEA, INDC(NDS)-0833, 2021)."], "caution": "Some of these results are doubtful; see the notes after them.", "values": {"sites": {"Ca": {"Vzz_1e21_V_per_m2": 1.68, "asymmetry": 0.76, "isotope": "43Ca", "quadrupole_coupling_size_MHz": 1.66, "highest_NQR_line_MHz": 0.334}, "Cu": {"Vzz_1e21_V_per_m2": 8.97, "asymmetry": 0.07, "Vzz_axis": "at 87° to its shortest bond (to Ge)", "isotope": "63Cu", "quadrupole_coupling_size_MHz": 47.7, "highest_NQR_line_MHz": 23.9}, "Ge": {"Vzz_1e21_V_per_m2": -2.34, "asymmetry": 0.24, "isotope": "73Ge", "quadrupole_coupling_size_MHz": 11.1, "highest_NQR_line_MHz": 1.84}}}, "structure": {"cell": {"a": 9.317, "b": 5.513, "c": 7.942, "beta": 103.02}, "sites": [["Ca", "8f", 0.1521, 0.1316, 0.154], ["Cu", "8f", 0.1315, 0.3688, 0.5], ["Ge", "4e", 0, 0.6405, 0.25]], "relaxed_in": "r²SCAN", "starting_structure": "a calculated one from the Alexandria database"}, "ground_state": {"method": "r²SCAN", "program": "dft", "energy_above_hull_meV_per_atom": 78, "magnetic_order": "none"}, "notes_on_the_results": {"notes": ["Among the atoms of Cu, Vzz lies along 2 different directions.", "By Löwdin's projections, Cu's d orbitals hold 9.76 electrons, and dxy + dx²−y² − (dxz + dyz)/2 − dz² is 0.00, with z along the axis of Vzz. These counts move charge from anions to cations, so they compare only between sites with like neighbours, and to about 0.03 electron. A positive imbalance makes Vzz more positive, but uneven p orbitals, which aren't counted, often outweigh it.", "At Ca and Ge, a coarser mesh of k-points may change the gradient by up to a quarter, or by 0.04 × 10²¹ V/m² where it is small."]}, "run_times": {"this_property": ["r²SCAN single point with electric field gradients, 2 runs (10 atoms): 27 s (1,008 k-points) and 45 s (2,025 k-points) on 16 vCPUs (AMD EPYC).", "r²SCAN single point (10 atoms, 486 k-points): 22 s on 16 vCPUs (AMD EPYC).", "Together these used 25 vCPU-minutes."]}}